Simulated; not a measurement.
{"material": "amorphous SiO₂/largely crystalline HfO₂ with an oxide layer of 75% Sc and 25% La", "family": "dipole layers between amorphous silica and largely crystalline hafnia", "design": {"dopant": "La", "codopant": "Sc", "share": 75}, "added_cations_1e14_per_cm2": {"La": 1.81, "Sc": 5.44}, "method": "Learned potentials made this structure. NEP89 quenched the two films, and PET-MAD relaxed them, and then, with every mass set to 25 u, melted the middle of the stack at 5000 K, held it at 3200 K for 4.5 ps, cooled it to 1400 K in 9 ps and then to 100 K, and relaxed it. r²SCAN at 500 eV (PAW, Γ point, dipole correction) then relaxed it for up to 12 steps, towards 0.12 eV/Å. Atoms tagged 0 stayed where the potentials put them, and those tagged 2 moved as one body. The undoped stacks' and crystalline oxides' values were calculated beforehand in the DFT code, with the same PAW files. A threshold shift is the vacuum step of a blank, which is the same stack with a layer of HfO₂, less this stack's.", "check_against_measurements": "This method missed its check: for six elements, differences between mean shifts were 0.32 V off, where 0.25 was allowed and predicting no change gives 0.44. That supports a large change's direction, and not its size. The other quantities are unchecked. Measured with Sc alone, in other stacks: −0.05 V for a whole film of its oxide, with fixed charge taken out (Adachi et al., ECS Transactions 11(4), 157, 2007).", "limits": "There is no silicon channel, gate metal or fixed charge, and the layer was put at the interface by hand. The potentials have no explicit long-range electrostatics. PET-MAD's energies favour large dipoles more than r²SCAN's do, so it probably exaggerates differences between layers. The slab's free faces can set its gap. The melt's height is fixed by an assumed volume for each oxide, which the added thickness mostly repeats.", "note": "This is one small glass. Its step scatters from glass to glass by 0.6 to 1.2 V, depending on the layer, so only the mean of many is a prediction. A state's shares are as the DFT code divides it among the atoms, and another division would give other shares.", "zero_of_the_shifts": "The blank only adds HfO₂ to HfO₂, which should shift nothing, yet its vacuum step lies 0.26 ± 0.05 V from that of the stack with no layer, for an unknown cause. So the zero of these shifts is unsure by about that much, and those from the blank were mostly more negative than the measured ones.", "threshold_shift_of_all_cells_V": {"mean": -0.344, "standard_error": 0.061, "cells": 128, "mean_from_the_stack_with_no_layer": -0.079}, "r2SCAN": {"vacuum_step_hafnia_less_silica_eV": -1.634, "slab_gap_eV": 3.819, "highest_filled_state_shares": {"O": 0.94, "Si": 0.01, "Hf": 0.03, "Sc": 0.02, "La": 0.01}, "lowest_empty_state_shares": {"O": 0.4, "Si": 0.0, "Hf": 0.59, "Sc": 0.01, "La": 0.0}, "threshold_shift_V": 0.344, "largest_force_left_eV_per_angstrom": 0.075, "dopants": {"La": {"effective_coordination_number": 6.05, "oxygen_bond_angstrom": 2.449, "share_of_its_oxygens_on_Si": 0.0, "share_of_its_oxygens_on_Hf": 0.82}, "Sc": {"effective_coordination_number": 4.27, "oxygen_bond_angstrom": 2.021, "share_of_its_oxygens_on_Si": 0.14, "share_of_its_oxygens_on_Hf": 0.82}}, "Si_O_Si_bridges": 45, "oxygens_on_one_Si": 6, "O_O_bonds": 0}, "structure_from_the_learned_potentials": {"cell_angstrom": [10.5, 10.5, 29.0], "elements": "O Si O Si O O O Si Si Si Si O O O O O O O Si O O O O O O O O Si Si O O O Si Si Si Si O O O O O Si O Si Si O O Si O O O Si Si Si O O Si O O O O O O O O O O Si Si O O Si O O O Hf Hf O O O O Hf Hf O O Hf O O O Hf Hf O Hf O O O O O O Hf Hf Hf O Hf Hf O O O O O O O O O Hf Hf Hf O O O O Hf Hf O O O Hf O O Hf O Hf Hf O Hf O O O O Hf O O O O O O Sc O O O La O Sc Sc O O Sc O O La O O Sc Sc", "tags": "00011100100010000111001100100010110000110000111000011111110011111011111012211122112222122111112111222211121111111112222122222211112121212212222211111111111111111111", "positions_angstrom": [[5.39, 8.342, 5.779], [2.246, 3.444, 5.863], [2.34, 6.485, 7.847], [2.447, 9.093, 11.375], [9.176, 5.239, 10.601], [6.093, 9.664, 12.5], [1.194, 2.421, 5.146], [0.856, 8.887, 6.362], [8.96, 4.141, 9.445], [4.861, 2.137, 6.478], [2.404, 6.354, 6.218], [0.125, 1.775, 7.471], [9.787, 9.302, 10.188], [1.341, 10.381, 5.924], [5.27, 7.155, 8.095], [6.27, 3.005, 6.49], [5.158, 4.375, 8.338], [3.46, 3.666, 10.118], [1.659, 1.402, 11.126], [5.444, 5.246, 17.769], [3.773, 2.955, 5.571], [7.704, 4.504, 8.374], [8.788, 9.925, 12.526], [3.763, 4.613, 12.612], [3.962, 6.274, 5.849], [1.108, 8.76, 7.959], [2.458, 8.18, 10.05], [6.443, 4.4, 7.342], [5.823, 9.786, 6.393], [7.312, 9.922, 5.804], [7.437, 10.37, 10.29], [1.628, 7.661, 5.623], [5.745, 7.016, 14.515], [6.992, 2.748, 11.097], [0.986, 2.712, 8.451], [5.941, 8.342, 8.95], [6.418, 5.698, 6.35], [5.719, 9.681, 8.022], [2.7, 0.162, 11.128], [10.439, 6.724, 12.328], [4.353, 1.982, 8.029], [0.433, 1.247, 5.967], [5.031, 0.62, 5.919], [8.786, 10.09, 6.357], [10.171, 9.863, 11.661], [5.323, 8.303, 10.43], [3.6, 8.589, 12.378], [1.553, 7.498, 8.861], [9.752, 8.802, 6.094], [9.444, 0.815, 5.505], [1.853, 4.984, 5.528], [2.728, 4.047, 11.535], [0.123, 5.919, 10.993], [5.179, 8.389, 12.036], [1.002, 9.051, 12.209], [2.1, 2.621, 12.057], [7.362, 10.424, 11.895], [5.765, 2.382, 10.124], [0.121, 3.906, 9.098], [8.699, 10.322, 7.972], [7.575, 8.155, 9.041], [5.637, 7.107, 12.872], [8.056, 0.526, 15.447], [0.365, 6.756, 9.602], [1.593, 1.778, 9.576], [2.088, 3.343, 7.462], [1.474, 5.004, 11.207], [8.429, 9.509, 9.321], [4.635, 3.096, 9.189], [8.36, 2.834, 10.224], [7.307, 1.528, 12.228], [5.295, 6.881, 6.493], [5.806, 7.546, 20.122], [7.754, 0.547, 23.85], [7.426, 9.297, 22.037], [5.291, 5.659, 19.702], [3.218, 2.092, 20.119], [8.692, 7.462, 19.72], [10.195, 0.552, 23.799], [4.898, 9.304, 21.841], [0.389, 9.636, 18.507], [3.726, 4.168, 17.317], [1.064, 4.047, 22.326], [2.504, 4.046, 23.852], [4.945, 7.552, 23.799], [8.9, 5.797, 23.426], [10.344, 6.025, 15.169], [7.754, 4.047, 23.854], [2.177, 2.297, 22.038], [8.851, 9.242, 19.012], [3.682, 1.777, 15.36], [2.406, 5.63, 17.53], [5.373, 3.885, 13.611], [10.186, 2.156, 14.783], [2.504, 0.546, 23.852], [9.833, 8.589, 14.686], [8.881, 3.569, 19.654], [1.37, 0.894, 20.212], [7.426, 2.298, 22.039], [3.649, 5.796, 23.427], [3.65, 9.296, 23.426], [6.314, 4.049, 22.327], [5.019, 3.221, 16.004], [10.401, 2.242, 19.488], [1.714, 5.637, 19.368], [2.176, 9.297, 22.038], [4.748, 8.039, 15.231], [1.6, 7.527, 20.159], [3.461, 2.422, 18.245], [1.317, 3.701, 20.178], [0.043, 5.367, 18.424], [4.532, 2.095, 13.65], [6.883, 9.707, 18.333], [2.324, 0.31, 15.632], [7.324, 2.246, 19.605], [1.063, 0.547, 22.326], [8.9, 2.298, 23.427], [10.195, 4.052, 23.796], [10.149, 2.304, 21.842], [3.588, 4.672, 19.633], [7.755, 7.547, 23.851], [1.064, 7.547, 22.324], [8.9, 9.297, 23.426], [2.504, 7.546, 23.85], [10.148, 9.306, 21.84], [10.148, 5.806, 21.841], [2.017, 9.413, 19.529], [3.662, 0.197, 19.963], [8.992, 8.722, 17.141], [3.42, 9.119, 16.184], [2.176, 5.796, 22.037], [8.886, 7.21, 15.877], [6.314, 7.547, 22.326], [6.189, 0.729, 20.282], [6.313, 0.547, 22.325], [0.203, 2.116, 17.611], [7.427, 5.796, 22.04], [10.195, 7.552, 23.797], [4.837, 0.288, 16.192], [3.649, 2.296, 23.428], [4.899, 2.303, 21.843], [4.944, 4.051, 23.799], [4.945, 0.549, 23.798], [4.898, 5.806, 21.842], [6.361, 4.065, 20.208], [0.188, 0.896, 11.61], [6.76, 4.231, 16.451], [3.465, 8.864, 18.218], [2.506, 3.396, 15.823], [6.983, 2.391, 17.682], [0.299, 3.98, 16.153], [8.21, 5.539, 17.126], [8.402, 1.936, 14.16], [8.793, 5.595, 19.11], [7.322, 3.47, 14.694], [8.867, 0.869, 19.577], [0.723, 7.442, 14.021], [7.25, 7.357, 14.9], [5.48, 5.47, 14.919], [10.485, 10.464, 16.004], [6.597, 3.966, 12.037], [1.884, 8.221, 15.472], [5.305, 9.474, 19.601], [6.69, 0.524, 16.804]]}, "structure_after_r2SCAN": {"cell_angstrom": [10.5, 10.5, 29.0], "elements": "O Si O Si O O O Si Si Si Si O O O O O O O Si O O O O O O O O Si Si O O O Si Si Si Si O O O O O Si O Si Si O O Si O O O Si Si Si O O Si O O O O O O O O O O Si Si O O Si O O O Hf Hf O O O O Hf Hf O O Hf O O O Hf Hf O Hf O O O O O O Hf Hf Hf O Hf Hf O O O O O O O O O Hf Hf Hf O O O O Hf Hf O O O Hf O O Hf O Hf Hf O Hf O O O O Hf O O O O O O Sc O O O La O Sc Sc O O Sc O O La O O Sc Sc", "tags": "00011100100010000111001100100010110000110000111000011111110011111011111012211122112222122111112111222211121111111112222122222211112121212212222211111111111111111111", "positions_angstrom": [[5.39, 8.342, 5.779], [2.246, 3.444, 5.863], [2.34, 6.485, 7.847], [2.455, 9.098, 11.362], [9.189, 5.25, 10.615], [6.103, 9.682, 12.505], [1.194, 2.421, 5.146], [0.856, 8.887, 6.362], [8.964, 4.154, 9.456], [4.861, 2.137, 6.478], [2.404, 6.354, 6.218], [0.125, 1.775, 7.471], [9.804, 9.286, 10.17], [1.341, 10.381, 5.924], [5.27, 7.155, 8.095], [6.27, 3.005, 6.49], [5.158, 4.375, 8.338], [3.502, 3.638, 10.159], [1.64, 1.402, 11.131], [5.357, 5.13, 17.84], [3.773, 2.955, 5.571], [7.704, 4.504, 8.374], [8.806, 9.849, 12.524], [3.707, 4.629, 12.66], [3.962, 6.274, 5.849], [1.108, 8.76, 7.959], [2.474, 8.178, 10.041], [6.443, 4.4, 7.342], [5.823, 9.786, 6.393], [7.312, 9.922, 5.804], [7.461, 10.356, 10.301], [1.628, 7.661, 5.623], [5.961, 7.08, 14.503], [6.988, 2.742, 11.106], [0.986, 2.712, 8.451], [5.941, 8.342, 8.95], [6.418, 5.698, 6.35], [5.719, 9.681, 8.022], [2.688, 0.17, 11.119], [10.518, 6.681, 12.373], [4.353, 1.982, 8.029], [0.433, 1.247, 5.967], [5.031, 0.62, 5.919], [8.786, 10.09, 6.357], [10.181, 9.828, 11.651], [5.339, 8.307, 10.433], [3.616, 8.634, 12.366], [1.553, 7.498, 8.861], [9.752, 8.802, 6.094], [9.444, 0.815, 5.505], [1.853, 4.984, 5.528], [2.727, 4.035, 11.545], [0.144, 5.914, 11.006], [5.187, 8.413, 12.037], [1.013, 9.028, 12.188], [2.071, 2.619, 12.072], [7.395, 10.406, 11.908], [5.798, 2.36, 10.097], [0.121, 3.906, 9.098], [8.699, 10.322, 7.972], [7.577, 8.152, 9.025], [5.614, 7.14, 12.896], [8.055, 0.634, 15.274], [0.371, 6.763, 9.618], [1.588, 1.792, 9.585], [2.088, 3.343, 7.462], [1.482, 4.976, 11.158], [8.438, 9.499, 9.318], [4.655, 3.086, 9.193], [8.368, 2.86, 10.255], [7.344, 1.513, 12.214], [5.295, 6.881, 6.493], [5.667, 7.47, 20.185], [7.556, 0.464, 23.903], [7.227, 9.214, 22.09], [5.139, 5.591, 19.76], [3.1, 1.884, 20.242], [8.572, 7.451, 19.567], [9.996, 0.469, 23.852], [4.699, 9.22, 21.894], [0.203, 9.541, 18.426], [3.622, 4.039, 17.375], [0.865, 3.964, 22.379], [2.305, 3.962, 23.905], [4.746, 7.468, 23.852], [8.701, 5.714, 23.479], [10.363, 6.108, 15.259], [7.555, 3.964, 23.907], [1.978, 2.214, 22.091], [8.662, 9.263, 18.939], [3.669, 1.658, 15.285], [2.152, 5.362, 17.503], [5.329, 3.92, 13.661], [10.166, 2.3, 14.797], [2.306, 0.463, 23.905], [10.155, 8.671, 14.914], [8.628, 3.506, 19.613], [1.172, 0.8, 20.234], [7.228, 2.215, 22.092], [3.45, 5.713, 23.48], [3.451, 9.212, 23.478], [6.115, 3.965, 22.38], [4.863, 3.328, 15.884], [10.193, 2.223, 19.562], [1.519, 5.557, 19.399], [1.978, 9.214, 22.09], [5.246, 8.21, 15.401], [1.409, 7.452, 20.174], [3.596, 2.393, 18.484], [1.13, 3.659, 20.237], [-0.157, 5.294, 18.466], [4.54, 2.098, 13.606], [6.667, 9.681, 18.427], [2.357, 0.068, 15.461], [7.08, 2.155, 19.531], [0.864, 0.464, 22.379], [8.701, 2.214, 23.48], [9.996, 3.969, 23.849], [9.95, 2.221, 21.895], [3.398, 4.785, 19.63], [7.556, 7.464, 23.904], [0.865, 7.464, 22.377], [8.701, 9.214, 23.479], [2.305, 7.462, 23.903], [9.949, 9.223, 21.893], [9.949, 5.723, 21.893], [1.811, 9.298, 19.474], [3.448, 0.014, 20.003], [8.591, 9.052, 16.982], [3.516, 8.981, 16.089], [1.978, 5.712, 22.09], [8.924, 7.345, 15.892], [6.115, 7.464, 22.379], [5.951, 0.681, 20.341], [6.114, 0.463, 22.378], [0.053, 2.119, 17.691], [7.228, 5.713, 22.093], [9.996, 7.469, 23.85], [4.839, 0.293, 16.188], [3.45, 2.213, 23.481], [4.7, 2.22, 21.896], [4.745, 3.968, 23.852], [4.746, 0.465, 23.851], [4.699, 5.722, 21.895], [6.13, 3.938, 20.262], [0.175, 0.875, 11.617], [6.668, 4.257, 16.433], [3.246, 8.778, 18.134], [2.389, 3.047, 16.035], [6.842, 2.222, 17.601], [0.288, 4.067, 16.24], [8.101, 5.64, 17.052], [8.402, 2.094, 14.075], [8.572, 5.561, 19.04], [7.244, 3.502, 14.698], [8.676, 0.818, 19.602], [0.855, 7.394, 14.059], [7.554, 7.299, 14.575], [5.601, 5.565, 14.952], [10.42, 10.741, 16.016], [6.556, 3.934, 12.063], [2.473, 7.705, 15.149], [5.136, 9.39, 19.646], [6.743, 0.28, 16.685]]}, "run_times": ["melt and quench of 2 cells with the learned potential PET-MAD, 64 runs (164 atoms): 1,986 to 5,424 s each on 4 vCPUs (AMD EPYC, Intel Xeon).", "r²SCAN relaxation, 128 runs (164 atoms): 110 to 802 s each on 16 vCPUs (AMD EPYC, Intel Xeon).", "HSE06 single point, 4 runs (164 atoms): 373 to 626 s each on 16 vCPUs (AMD EPYC, Intel Xeon)."]}